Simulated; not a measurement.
{"formula": "In3GaO6", "space_group": "R-3", "property": "point defect", "of": {"defect": "interstitial H"}, "method": {"name": "DD-RSH-CAM supercell at one k-point, with the atoms held where r²SCAN left them after a search in PBEsol, and corrected for its size", "program": "VASP 6.6.1, with our DFT code for the band gap and the permittivities, and pydefect 0.10.1 for the correction", "known_error": "Hydrogen's levels were 0.13 eV from measured ones on average in eight semiconductors."}, "notes": ["Charges from +1 to −1 were calculated, in a supercell of 80 atoms whose images lie 10.6 Å apart. There, at one mean-value k-point, away from Γ, VASP relaxed twelve defect structures with PBEsol, and then, with r²SCAN, the best at each charge that the defect held. A relaxation stops, often at its first step in the second functional, once it is predicted to gain under 4 meV more in the first or 8 meV in the second, and that gain is counted. One that runs out of steps may have up to 50 meV left. The size correction (after Kumagai and Oba) uses a static permittivity of 10.4 to 11.8 by axis.", "VASP then ran DD-RSH-CAM on four of the defect's structures and on the perfect cell, with the atoms held. Those are the states that were stable in r²SCAN or might become so, and the hybrid hasn't tested any other charge. The valence-band top is the perfect cell's highest level, moved by r²SCAN's step from its k-point to the true top, and the gap of 4.1 eV is DD-RSH-CAM's by our DFT code. DD-RSH-CAM's share of exact exchange falls from 100% at short range to 24% at long range, which is the inverse of the crystal's electronic permittivity, and is half way between at 0.3 Å.", "Only its likeliest places were calculated, so a lower one may have been missed. Only the nearest neighbours are listed, so longer bonds may be left out.", "The remaining notes are on the crystal's structure and ground state.", "The gap of an oxide of Zn, Cd, In or tetravalent Sn in r²SCAN is often half the real one."], "caution": "Some of these results are doubtful; see the notes after them.", "values": {"host_band_gap_eV": 4.09, "stable_charges": [1, 0], "transition_levels": [{"charges": "+1/0", "above_valence_band_eV": 4.07, "below_conduction_band_eV": 0.02, "kind": "shallow donor"}]}, "structure": {"cell": {"a": 8.94, "c": 10.578}, "sites": [["In", "18f", 0.0426, 0.2667, 0.2067], ["Ga", "3a", 0, 0, 0], ["Ga", "3b", 0, 0, 0.5], ["O", "18f", 0.0241, 0.2036, 0.4026], ["O", "18f", 0.0268, 0.185, 0.883]], "relaxed_in": "r²SCAN", "starting_structure": "a calculated one from the Alexandria database"}, "ground_state": {"method": "r²SCAN", "program": "our DFT code", "energy_above_hull_meV_per_atom": 20, "magnetic_order": "none"}, "notes_on_the_results": {"notes": ["As the Fermi level rises through the gap, the defect's charge goes from +1 to 0. (+1/0) is shallow: no deeper state of its electron was found, and a hydrogen-like model with a calculated band mass of 0.22 free-electron masses binds it by roughly 0.023 eV. No negative state was found to be stable in the gap.", "Counting from the valence-band top, the study from r²SCAN's energies, in HSE06's gap of 3.0 eV, has (+1/0) shallow, about 0.023 eV from the conduction-band bottom by a hydrogen-like model.", "At a charge of +1, it has 1 O at 0.98 Å.", "These further numbers aren't settled. Another state at a charge of 0 isn't counted, since some of the charge is in a band. If it is counted, then by DD-RSH-CAM's own states, at +1, 0 and −1, (+1/0) lies 0.34 eV inside the conduction band. The energy of so spread an electron depends on the cell. At its one k-point, the perfect crystal's lowest empty level lies 0.93 eV above the conduction-band bottom, and the electron gains up to 0.42 eV by exchange with itself.", "A shallow level's depth isn't the hybrid's own, since the model takes its mass and permittivity from the study in r²SCAN. In our tests on nine oxides of Zn, Cd or main-group metals, DD-RSH-CAM's gap was always wider than the measured one, by 0.7 eV on average. So this gap may be too wide, and levels may lie nearer one edge or both than is given."]}, "run_times": {"this_property": ["Our DFT code, r²SCAN DFPT permittivity and Born charges with their ground state (20 atoms, 54 k-points, further k-points of its own for the field's response): 44 s on 16 vCPUs (AMD EPYC).", "Our DFT code, RPA@r²SCAN dielectric matrix at one q-point with its ground state (20 atoms, 4 k-points, 1,018 empty bands, 150 eV screening cutoff): 20 s on 16 vCPUs (AMD EPYC).", "Our DFT code, DD-RSH-CAM single point (20 atoms, 54 k-points): 71 s on 16 vCPUs (AMD EPYC).", "Our DFT code, DD-RSH-CAM's screened stand-in single point with band energies (20 atoms, 54 k-points, bands at 2 k-points): 1.7 min on 16 vCPUs (AMD EPYC).", "Our DFT code, r²SCAN single point (20 atoms, 54 k-points): 14 s on 4 vCPUs (Intel Xeon).", "Our DFT code, HSE06 single point with band energies (20 atoms, 54 k-points, bands at 2 k-points): 84 s on 16 vCPUs (AMD EPYC).", "Our DFT code, r²SCAN single point with band energies (20 atoms, 81 k-points, bands at 4 k-points): 14 s on 4 vCPUs (AMD EPYC).", "Our DFT code, r²SCAN DFPT Γ-point phonons, permittivity and Born charges with their ground state (20 atoms, 54 k-points, further k-points of its own for the field's response): 79 s on 16 vCPUs (AMD EPYC).", "pydefect, finite-size charge corrections, 14 runs: 2 to 3 s each on 4 vCPUs, summing to 34 s.", "Its runs, timed or not, include those on the perfect crystal, and the semilocal search for the defect's structures."]}}